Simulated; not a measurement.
{"formula": "TaNb2As", "space_group": "I-4", "property": "orbital make-up of the electronic states", "method": {"name": "r²SCAN, with Löwdin's projections of the states", "program": "our DFT code", "known_error": "In our tests on 61 crystals, our DFT code and VASP agreed within 0.05 eV on a centre and 1 point on a share nine times in ten, but another choice of orbitals often changes a share by 10 to 60% of itself, and typically moves a centre by 0.1 eV, or by 0.3 for an early metal's d and 0.7 for a metal's p."}, "notes": ["Our DFT code projects the states on free atoms' orbitals, made orthogonal by Löwdin's method, and our own script averages over energy, so counts and shares are approximate.", "A shell's centre is the mean energy of the middle 80% of its filled states, over all its element's atoms, and its marks are the means around their 10% and 90% points. Its count includes its share of the bonds, so a formally empty shell has one too.", "Energies are from the Fermi level, and states are counted down to −17 eV. A shell may have gaps between its marks, so its centre is a mean and needn't be a level. Weight in a distant band can pull a mark far out, and the centre too.", "Densities of states are of both spins, and are converged to about 5%, except beside narrow peaks and in dips. Those at the Fermi level are averaged over about 0.1 eV, so beside a steep edge they take in its tail.", "The rest of the states lies in shells that aren't named, such as most elements' outer s, or in no orbital, as between the atoms. Most metals' empty p shells aren't projected on, so their neighbours' counts and shares take in part of that weight.", "These states are calculated without spin–orbit coupling, which would split Ta 5d."], "values": {"filled_shells": {"Ta 5d": {"electrons_per_atom": 4.0, "centre_eV": -2.31, "lower_mark_eV": -5.5, "upper_mark_eV": -0.6}, "Nb 4d": {"electrons_per_atom": 4.3, "centre_eV": -2.27, "lower_mark_eV": -5.6, "upper_mark_eV": -0.5}, "As 4s": {"electrons_per_atom": 1.4, "centre_eV": -12.68, "lower_mark_eV": -13.1, "upper_mark_eV": -9.6}, "As 4p": {"electrons_per_atom": 3.5, "centre_eV": -4.99, "lower_mark_eV": -6.5, "upper_mark_eV": -2.6}}, "states_at_the_fermi_level_per_eV_per_atom": 0.54, "mean_states_per_eV_per_atom_in_ranges_from_the_fermi_level": {"−1.5 to 0 eV": 0.78, "−0.3 to 0 eV": 0.67, "0 to 0.3 eV": 0.49, "0 to 1.5 eV": 0.67}, "shares_at_the_fermi_level_percent": {"Nb 4d": 66, "Ta 5d": 25, "As 4p": 3, "the rest": 6}, "states_at_the_fermi_level_per_eV_per_atom_of_its_element": {"Ta 5d": 0.54, "Nb 4d": 0.71, "As 4s": 0.006, "As 4p": 0.064}}, "structure": {"cell": {"a": 10.352, "c": 5.165}, "sites": [["Ta", "8g", 0.191, 0.2166, 0.2444], ["Nb", "8g", 0.0156, 0.6442, 0.987], ["Nb", "8g", 0.0834, 0.0961, 0.763], ["As", "8g", 0.0269, 0.7089, 0.4872]], "relaxed_in": "r²SCAN", "starting_structure": "a calculated one from the Alexandria database"}, "ground_state": {"method": "r²SCAN", "program": "our DFT code", "energy_above_hull_meV_per_atom": 21, "magnetic_order": "none"}, "notes_on_the_results": {"notes": ["Within 1.5 eV of the Fermi level the density of states, per eV and atom and averaged over about 0.1 eV, is highest (1.09) at −1.30 eV. Within 1.5 eV of the Fermi level it is lowest (0.49) at +0.10 eV."]}, "run_times": {"this_property": ["Our DFT code, r²SCAN single point with density of states (16 atoms, 8×8×8 k-mesh, 14×14×14 k-mesh for the density of states): 2.6 min on 16 vCPUs (AMD EPYC)."]}}